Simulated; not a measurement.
{"formula": "In3AlF6", "space_group": "Fm-3m", "property": "relaxed structure and formation energy", "method": {"name": "r²SCAN", "program": "dft", "known_error": "On oxides and halides in our tests, it missed measured formation enthalpies by 0.07 eV per atom and volumes by 1% on average. Its competing phases and elements may have used any of our builds. Put on one zero, their energies agreed within 0.13 meV per atom in nine of ten, but about one magnetic run in fifty ended in another state."}, "notes": ["A learned potential took the relaxation's first steps, and DFT finished it. No distortion of lower symmetry was looked for, except any that an order of spins or orbitals brings, so the crystal may be unstable against one.", "The hull is built from a list of measured and predicted phases of these elements, in the same method. Most of those were relaxed by a learned potential and then loosely by DFT, which in a few left the potential's cell as it was.", "A label such as In1 counts that element's sites, in the structure's order.", "The formation energy is relative to tetragonal In, fcc Al and F₂ molecules.", "Our list of phases has no other structure of this formula, so none was compared.", "The gap of a halide in r²SCAN is typically 25 to 35% too narrow, by our tests."], "structure": {"cell": {"a": 8.784}, "sites": [["In", "4a", 0, 0, 0], ["In", "8c", 0.25, 0.25, 0.25], ["Al", "4b", 0.5, 0.5, 0.5], ["F", "24e", 0.2937, 0, 0]], "relaxed_in": "r²SCAN", "before_relaxation": {"source": "a calculated one from the Alexandria database", "space_group": "Fm-3m", "cell": {"a": 8.918}, "sites": [["In", "4a", 0, 0, 0], ["In", "8c", 0.25, 0.25, 0.25], ["Al", "4b", 0.5, 0.5, 0.5], ["F", "24e", 0.2938, 0, 0]]}}, "values": {"formation_energy_eV_per_atom": -2.559, "energy_above_hull_meV_per_atom": 113, "cohesive_energy_eV_per_atom": 4.16, "band_gap_eV": 2.53, "gap_is_direct": false, "least_direct_gap_eV": 2.69, "density_g_per_cm3": 4.76, "volume_Å3_per_atom": 16.95, "magnetic_order": "none", "dimensions_of_bonding": 3, "is_polar": false, "nearest_neighbours_Å": {"Al–F": 1.81, "In–F": 2.58}, "neighbours": {"In1": "6 F at 2.58 Å [InF₆ octahedron]", "In2": "12 F at 3.13 Å [distorted InF₁₂ cuboctahedron]", "Al": "6 F at 1.81 Å [AlF₆ octahedron]", "F": "1 Al at 1.81 Å and 5 In (1 at 2.58 and 4 at 3.13 Å)"}, "shortest_distances_of_other_pairs_Å": {"In–In": 3.8, "In–Al": 3.8}, "lowest_mixture_of_other_formulas": [{"formula": "InF2", "space_group": "C2/c", "share_of_atoms": 0.45, "formation_energy_eV_per_atom": -2.498, "structure_is_from": "Alexandria"}, {"formula": "AlF3", "space_group": "R-3c", "share_of_atoms": 0.4, "formation_energy_eV_per_atom": -3.87, "structure_is_from": "the Materials Project"}, {"formula": "In", "share_of_atoms": 0.15}], "energy_above_that_mixture_meV_per_atom": 113}, "notes_on_the_results": {"notes": ["Through its 6 F, In1 shares faces with 8 In, and corners with 6 Al. Through its 12 F, In2 shares faces with 10 In and 4 Al, and corners with 12 In. Through its 6 F, Al shares faces with 8 In, and corners with 6 In.", "No moments survive from a start with parallel spins.", "The band gap is indirect, from Γ to W. The least direct gap lies at W."]}, "run_times": {"relaxation_and_ground_state": ["The learned potential PET-MAD, first guess at the structure, which DFT may not use (10 atoms): 11 s on 4 vCPUs (Intel Xeon).", "r²SCAN single point (10 atoms, 4×4×4 k-mesh, spin-polarised): 6 s on 4 vCPUs (AMD EPYC).", "r²SCAN relaxation, 2 runs (10 atoms): 9 s (6×6×6 k-mesh, 2 steps) and 11 s (4×4×4 k-mesh, 6 steps) on 4 vCPUs (Intel Xeon).", "r²SCAN single point with band energies, 2 runs (10 atoms, 4×4×4 k-mesh): 8 s (bands at 16 k-points) and 10 s (bands at 33 k-points) on 4 vCPUs (Intel Xeon).", "Together these used 3.7 vCPU-minutes."]}}